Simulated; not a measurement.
{"formula": "Rb3NaTh2S6", "space_group": "C2/m", "property": "electric field gradients and quadrupole couplings", "method": {"name": "r²SCAN+rVV10", "program": "dft", "known_error": "In our tests on 74 crystals, 83 quadrupole couplings of various elements lay typically 10% from the measured ones, and within 25% four times in five, though small ones can be far off."}, "notes": ["The gradients are for atoms at rest. Vzz is the tensor's principal value of largest size. A coupling is the size of eQVzz/h, for the isotope's tabulated quadrupole moment Q (Stone, IAEA, INDC(NDS)-0833, 2021). A site's number counts its element's sites in the structure's order.", "Spin–orbit coupling is left out, which can move the gradients at and beside Th. In our tests it moved some heavy elements' by next to nothing, and Bi's in Bi₂Se₃ by over half.", "We haven't compared a gradient at Th with measurement, so the known error doesn't cover it.", "The remaining notes are on the crystal's structure and ground state.", "The gap in r²SCAN+rVV10 is typically 20 to 30% too narrow, by our tests."], "caution": "Some of these results are doubtful; see the notes after them.", "values": {"sites": {"Rb1": {"Vzz_1e21_V_per_m2": -6.32, "asymmetry": 0.16, "isotope": "87Rb", "quadrupole_coupling_size_MHz": 20.4, "highest_NQR_line_MHz": 10.2}, "Rb2": {"Vzz_1e21_V_per_m2": -5.77, "asymmetry": 0.0, "isotope": "87Rb", "quadrupole_coupling_size_MHz": 18.6, "highest_NQR_line_MHz": 9.31}, "Na": {"Vzz_1e21_V_per_m2": 0.36, "asymmetry": 0.39, "Vzz_axis": "at 67° to its shortest bond (to S)", "isotope": "23Na", "quadrupole_coupling_size_MHz": 0.913, "highest_NQR_line_MHz": 0.468}, "Th": {"Vzz_1e21_V_per_m2": 10.7, "asymmetry": 0.11, "isotope": "229Th", "quadrupole_coupling_size_MHz": 805, "highest_NQR_line_MHz": 241}, "S1": {"Vzz_1e21_V_per_m2": 0.56, "asymmetry": 0.86, "isotope": "33S", "quadrupole_coupling_size_MHz": 0.943, "highest_NQR_line_MHz": 0.527}, "S2": {"Vzz_1e21_V_per_m2": -0.65, "asymmetry": 0.83, "isotope": "33S", "quadrupole_coupling_size_MHz": 1.09, "highest_NQR_line_MHz": 0.603}}}, "structure": {"cell": {"a": 7.295, "b": 12.628, "c": 7.965, "beta": 107.55}, "sites": [["Rb", "2a", 0, 0, 0], ["Rb", "4g", 0, 0.3436, 0], ["Na", "2d", 0, 0.5, 0.5], ["Th", "4h", 0, 0.1675, 0.5], ["S", "4i", 0.2119, 0, 0.696], ["S", "8j", 0.2452, 0.3218, 0.7018]], "relaxed_in": "r²SCAN+rVV10", "starting_structure": "a calculated one from the Alexandria database"}, "ground_state": {"method": "r²SCAN+rVV10", "program": "dft", "energy_above_hull_meV_per_atom": 0, "magnetic_order": "none"}, "notes_on_the_results": {"notes": ["Where the asymmetry is near 1, Vzz's sign and axis say little."]}, "run_times": {"this_property": ["r²SCAN+rVV10 single point with electric field gradients (12 atoms, 5×5×5 k-mesh): 8 s on 16 vCPUs (AMD EPYC)."]}}